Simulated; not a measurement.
{"material": "amorphous SiO₂/largely crystalline HfO₂ with an oxide layer of 75% Nb and 25% Lu", "family": "dipole layers between amorphous silica and largely crystalline hafnia", "design": {"dopant": "Lu", "codopant": "Nb", "share": 75}, "added_cations_1e14_per_cm2": {"Lu": 1.81, "Nb": 5.44}, "method": "Learned potentials made this structure. NEP89 quenched the two films, and PET-MAD relaxed them, and then, with every mass set to 25 u, melted the middle of the stack at 5000 K, held it at 3200 K for 4.5 ps, cooled it to 1400 K in 9 ps and then to 100 K, and relaxed it. r²SCAN at 500 eV (PAW, Γ point, dipole correction) then relaxed it for up to 12 steps, towards 0.12 eV/Å. Atoms tagged 0 stayed where the potentials put them, and those tagged 2 moved as one body. The undoped stacks' and crystalline oxides' values were calculated beforehand in the DFT code, with the same PAW files. A threshold shift is the vacuum step of a blank, which is the same stack with a layer of HfO₂, less this stack's.", "check_against_measurements": "This method missed its check: for six elements, differences between mean shifts were 0.32 V off, where 0.25 was allowed and predicting no change gives 0.44. That supports a large change's direction, and not its size. The other quantities are unchecked. No measured shift was compared for Lu. No measured shift was compared for Nb.", "limits": "There is no silicon channel, gate metal or fixed charge, and the layer was put at the interface by hand. The potentials have no explicit long-range electrostatics. PET-MAD's energies favour large dipoles more than r²SCAN's do, so it probably exaggerates differences between layers. The slab's free faces can set its gap. The melt's height is fixed by an assumed volume for each oxide, which the added thickness mostly repeats.", "note": "This is one small glass. Its step scatters from glass to glass by 0.6 to 1.2 V, depending on the layer, so only the mean of many is a prediction. A state's shares are as the DFT code divides it among the atoms, and another division would give other shares.", "zero_of_the_shifts": "The blank only adds HfO₂ to HfO₂, which should shift nothing, yet its vacuum step lies 0.26 ± 0.05 V from that of the stack with no layer, for an unknown cause. So the zero of these shifts is unsure by about that much, and those from the blank were mostly more negative than the measured ones. This layer's mean shift is negative from the blank and positive from the stack with no layer, so the calculation doesn't show which way it moves a threshold.", "threshold_shift_of_all_cells_V": {"mean": -0.07, "standard_error": 0.066, "cells": 128, "mean_from_the_stack_with_no_layer": 0.194}, "r2SCAN": {"vacuum_step_hafnia_less_silica_eV": -1.828, "slab_gap_eV": 3.202, "highest_filled_state_shares": {"O": 0.96, "Si": 0.0, "Hf": 0.02, "Nb": 0.02, "Lu": 0.0}, "lowest_empty_state_shares": {"O": 0.29, "Si": 0.0, "Hf": 0.02, "Nb": 0.68, "Lu": 0.0}, "threshold_shift_V": 0.801, "largest_force_left_eV_per_angstrom": 0.099, "dopants": {"Lu": {"effective_coordination_number": 4.08, "oxygen_bond_angstrom": 2.122, "share_of_its_oxygens_on_Si": 0.78, "share_of_its_oxygens_on_Hf": 0.56}, "Nb": {"effective_coordination_number": 4.81, "oxygen_bond_angstrom": 1.922, "share_of_its_oxygens_on_Si": 0.15, "share_of_its_oxygens_on_Hf": 0.74}}, "Si_O_Si_bridges": 42, "oxygens_on_one_Si": 12, "O_O_bonds": 0}, "structure_from_the_learned_potentials": {"cell_angstrom": [10.5, 10.5, 30.0], "elements": "O Si O Si O O O O O O Si O Si O O O O Si O Si O O O Si O O Si O O O O Si Si Si O O Si O Si O O O O O O O Si Si Si O Si O Si Si O Si O O O O Si O Si Si O O O O O O Si O O Hf O O O O O O O Hf O O Hf O O Hf Hf Hf Hf O O O O O Hf O O O O O Hf O Hf Hf Hf O Hf O Hf Hf O O O Hf O Hf Hf O O O O Hf O O O O O O Hf O O Hf O O Hf O O Hf Hf O O O O O Nb Nb O O O O Nb O Nb Nb O Lu O O O O O O O Lu O Nb O O", "tags": "10001100010110110101101110011001111100011100111000100111100001000000010011211212221112221112221121211221212112211211211221221222211222112112221111111111111111111111111111", "positions_angstrom": [[1.101, 3.478, 10.372], [8.499, 0.38, 6.658], [6.005, 5.307, 8.25], [9.253, 5.872, 7.193], [8.307, 5.332, 13.115], [7.014, 3.46, 10.035], [2.183, 1.842, 8.438], [8.112, 10.235, 8.101], [0.698, 2.908, 6.518], [6.248, 8.924, 9.445], [9.8, 2.844, 7.365], [9.712, 5.324, 10.588], [0.995, 2.074, 9.549], [5.594, 0.103, 7.631], [3.526, 5.581, 12.51], [8.961, 1.931, 11.259], [1.512, 9.627, 8.107], [6.43, 7.982, 10.728], [10.091, 1.973, 8.702], [9.258, 6.803, 10.07], [4.535, 4.386, 10.154], [7.318, 10.379, 5.646], [6.748, 0.928, 9.997], [4.682, 5.437, 11.407], [5.633, 7.029, 16.389], [7.854, 5.862, 6.36], [1.434, 7.113, 6.343], [9.824, 10.073, 12.254], [2.545, 8.343, 10.124], [1.994, 0.681, 6.078], [9.397, 4.352, 7.731], [0.267, 1.737, 14.704], [10.229, 1.033, 11.827], [0.668, 4.829, 11.141], [8.419, 8.282, 13.896], [5.237, 6.869, 10.858], [5.011, 2.874, 6.443], [5.503, 6.865, 6.142], [4.252, 7.87, 6.15], [7.824, 7.16, 10.704], [10.142, 0.239, 15.061], [0.887, 0.941, 10.676], [9.069, 6.907, 8.456], [4.816, 9.271, 5.434], [10.412, 7.857, 10.519], [1.713, 5.979, 10.673], [6.783, 5.523, 13.409], [2.5, 8.381, 8.499], [2.096, 2.129, 6.834], [8.59, 2.023, 6.635], [1.434, 7.543, 11.035], [5.71, 4.23, 5.862], [5.738, 3.947, 9.126], [6.906, 8.462, 13.51], [6.175, 6.987, 13.594], [7.386, 2.11, 10.892], [6.304, 4.639, 14.722], [1.685, 7.072, 7.963], [0.053, 6.23, 6.225], [9.991, 10.393, 6.352], [1.025, 9.971, 6.577], [5.888, 4.708, 12.302], [6.66, 10.376, 8.813], [6.28, 5.552, 6.649], [3.852, 8.416, 7.617], [5.303, 1.534, 5.561], [3.381, 3.003, 6.409], [5.571, 2.79, 7.987], [1.128, 8.597, 5.749], [0.437, 1.807, 13.098], [5.718, 0.02, 6.008], [2.946, 6.941, 5.658], [3.018, 5.746, 18.327], [9.465, 10.443, 16.985], [6.413, 9.216, 22.746], [2.846, 0.35, 18.924], [7.623, 3.628, 17.054], [6.411, 3.969, 22.747], [9.87, 2.936, 15.227], [8.164, 3.643, 24.558], [8.163, 8.894, 24.559], [4.661, 5.084, 23.041], [8.271, 7.646, 20.484], [9.542, 2.52, 19.161], [8.336, 4.021, 18.882], [9.912, 9.217, 22.742], [1.17, 1.201, 24.505], [8.162, 10.332, 23.032], [9.857, 6.48, 20.348], [2.995, 6.287, 20.214], [3.186, 4.115, 17.253], [9.915, 1.243, 22.551], [4.664, 1.201, 24.505], [2.909, 3.97, 22.748], [4.108, 9.296, 17.226], [1.2, 5.622, 20.862], [4.663, 10.331, 23.033], [4.078, 1.822, 16.947], [1.16, 3.641, 24.566], [4.73, 5.528, 20.881], [9.996, 10.479, 18.976], [6.412, 6.493, 22.556], [2.912, 7.747, 24.137], [8.269, 5.049, 20.789], [2.912, 2.494, 24.132], [2.214, 5.96, 13.945], [9.912, 2.497, 24.133], [8.438, 5.893, 16.112], [9.985, 6.884, 17.0], [1.158, 8.894, 24.56], [1.162, 5.082, 23.04], [1.281, 9.42, 19.129], [5.773, 0.574, 18.789], [2.915, 1.247, 22.545], [8.1, 0.756, 20.879], [4.52, 9.464, 19.231], [4.658, 3.641, 24.561], [6.599, 6.549, 20.422], [6.241, 2.052, 17.222], [9.915, 3.966, 22.746], [8.155, 1.204, 24.503], [1.067, 10.444, 20.89], [1.168, 6.454, 24.509], [1.161, 10.333, 23.032], [5.529, 7.87, 19.521], [2.917, 6.497, 22.553], [2.911, 9.222, 22.751], [9.912, 6.493, 22.556], [8.164, 6.453, 24.511], [6.923, 5.675, 18.554], [2.741, 1.876, 20.343], [6.41, 1.244, 22.547], [4.663, 8.891, 24.559], [6.413, 7.745, 24.137], [1.232, 9.907, 17.136], [0.305, 7.666, 18.881], [9.912, 7.749, 24.135], [4.629, 2.52, 20.799], [0.405, 6.646, 15.204], [6.41, 2.496, 24.131], [8.164, 5.083, 23.038], [4.662, 6.45, 24.515], [1.651, 1.717, 15.621], [2.86, 8.288, 19.862], [6.021, 9.284, 14.616], [9.101, 8.574, 16.756], [6.129, 1.466, 20.501], [4.576, 8.507, 15.546], [2.552, 3.089, 18.816], [6.749, 2.808, 19.322], [4.78, 10.446, 20.966], [6.592, 2.057, 12.3], [5.65, 2.863, 13.74], [3.955, 2.702, 13.565], [6.582, 5.434, 16.694], [2.817, 0.511, 16.51], [9.717, 5.472, 18.516], [10.338, 8.877, 13.786], [0.92, 2.466, 20.88], [3.334, 7.414, 14.82], [5.178, 4.136, 17.062], [6.516, 8.97, 12.023], [0.716, 4.861, 12.81], [7.787, 0.82, 17.081], [3.408, 10.122, 15.026], [9.715, 4.846, 14.472], [6.123, 1.896, 15.226], [9.98, 1.286, 20.472], [1.434, 7.72, 12.667], [2.393, 4.726, 15.501]]}, "structure_after_r2SCAN": {"cell_angstrom": [10.5, 10.5, 30.0], "elements": "O Si O Si O O O O O O Si O Si O O O O Si O Si O O O Si O O Si O O O O Si Si Si O O Si O Si O O O O O O O Si Si Si O Si O Si Si O Si O O O O Si O Si Si O O O O O O Si O O Hf O O O O O O O Hf O O Hf O O Hf Hf Hf Hf O O O O O Hf O O O O O Hf O Hf Hf Hf O Hf O Hf Hf O O O Hf O Hf Hf O O O O Hf O O O O O O Hf O O Hf O O Hf O O Hf Hf O O O O O Nb Nb O O O O Nb O Nb Nb O Lu O O O O O O O Lu O Nb O O", "tags": "10001100010110110101101110011001111100011100111000100111100001000000010011211212221112221112221121211221212112211211211221221222211222112112221111111111111111111111111111", "positions_angstrom": [[1.11, 3.467, 10.363], [8.499, 0.38, 6.658], [6.005, 5.307, 8.25], [9.253, 5.872, 7.193], [8.318, 5.223, 13.086], [7.026, 3.468, 10.023], [2.183, 1.842, 8.438], [8.112, 10.235, 8.101], [0.698, 2.908, 6.518], [6.26, 8.914, 9.428], [9.8, 2.844, 7.365], [9.718, 5.309, 10.568], [0.996, 2.064, 9.541], [5.594, 0.103, 7.631], [3.536, 5.556, 12.474], [8.954, 1.911, 11.248], [1.512, 9.627, 8.107], [6.435, 7.965, 10.701], [10.091, 1.973, 8.702], [9.257, 6.788, 10.064], [4.524, 4.37, 10.138], [7.318, 10.379, 5.646], [6.737, 0.93, 9.989], [4.688, 5.429, 11.374], [5.648, 7.009, 16.344], [7.854, 5.862, 6.36], [1.434, 7.113, 6.343], [9.847, 10.056, 12.248], [2.547, 8.344, 10.123], [1.994, 0.681, 6.078], [9.397, 4.352, 7.731], [0.284, 1.711, 14.671], [10.226, 1.017, 11.803], [0.672, 4.818, 11.115], [8.459, 8.235, 13.846], [5.233, 6.863, 10.834], [5.011, 2.874, 6.443], [5.503, 6.865, 6.142], [4.252, 7.87, 6.15], [7.819, 7.124, 10.702], [10.154, 0.215, 15.011], [0.886, 0.928, 10.661], [9.069, 6.907, 8.456], [4.816, 9.271, 5.434], [10.408, 7.839, 10.534], [1.716, 5.97, 10.646], [6.802, 5.484, 13.366], [2.5, 8.381, 8.499], [2.096, 2.129, 6.834], [8.59, 2.023, 6.635], [1.44, 7.531, 11.016], [5.71, 4.23, 5.862], [5.738, 3.947, 9.126], [6.946, 8.433, 13.468], [6.221, 6.958, 13.558], [7.386, 2.111, 10.87], [6.288, 4.627, 14.682], [1.685, 7.072, 7.963], [0.053, 6.23, 6.225], [9.991, 10.393, 6.352], [1.025, 9.971, 6.577], [5.892, 4.697, 12.261], [6.66, 10.376, 8.813], [6.28, 5.552, 6.649], [3.852, 8.416, 7.617], [5.303, 1.534, 5.561], [3.381, 3.003, 6.409], [5.571, 2.79, 7.987], [1.128, 8.597, 5.749], [0.431, 1.805, 13.068], [5.718, 0.02, 6.008], [2.946, 6.941, 5.658], [3.024, 5.674, 18.267], [9.457, 10.418, 16.924], [6.434, 9.198, 22.663], [2.859, 0.297, 18.828], [7.628, 3.605, 16.978], [6.432, 3.951, 22.664], [9.897, 2.904, 15.224], [8.185, 3.625, 24.475], [8.184, 8.877, 24.476], [4.682, 5.066, 22.958], [8.308, 7.602, 20.415], [9.55, 2.486, 19.085], [8.349, 3.992, 18.799], [9.933, 9.199, 22.659], [1.191, 1.183, 24.423], [8.183, 10.314, 22.95], [9.884, 6.435, 20.269], [3.016, 6.26, 20.137], [3.179, 4.05, 17.183], [9.936, 1.225, 22.468], [4.685, 1.183, 24.422], [2.93, 3.952, 22.665], [4.149, 9.26, 17.149], [1.227, 5.59, 20.791], [4.684, 10.313, 22.95], [4.105, 1.758, 16.883], [1.181, 3.623, 24.483], [4.752, 5.517, 20.8], [10.049, 10.471, 18.877], [6.433, 6.476, 22.473], [2.933, 7.729, 24.054], [8.296, 5.011, 20.71], [2.933, 2.476, 24.05], [2.234, 5.935, 13.9], [9.934, 2.479, 24.051], [8.437, 5.872, 16.056], [9.978, 6.871, 16.944], [1.179, 8.876, 24.477], [1.183, 5.064, 22.957], [1.31, 9.378, 19.036], [5.799, 0.544, 18.711], [2.936, 1.229, 22.462], [8.123, 0.717, 20.798], [4.554, 9.433, 19.147], [4.679, 3.623, 24.478], [6.63, 6.523, 20.341], [6.251, 2.027, 17.142], [9.936, 3.948, 22.664], [8.176, 1.186, 24.42], [1.091, 10.404, 20.803], [1.189, 6.436, 24.426], [1.182, 10.315, 22.949], [5.603, 7.874, 19.445], [2.938, 6.479, 22.47], [2.932, 9.204, 22.668], [9.933, 6.475, 22.473], [8.185, 6.435, 24.428], [6.934, 5.642, 18.49], [2.76, 1.812, 20.26], [6.432, 1.226, 22.464], [4.684, 8.873, 24.476], [6.434, 7.727, 24.055], [1.27, 9.818, 17.041], [0.313, 7.633, 18.817], [9.934, 7.731, 24.052], [4.64, 2.486, 20.704], [0.418, 6.649, 15.161], [6.431, 2.478, 24.048], [8.185, 5.065, 22.955], [4.684, 6.432, 24.432], [1.674, 1.67, 15.567], [2.896, 8.248, 19.759], [6.082, 9.262, 14.586], [9.078, 8.555, 16.731], [6.145, 1.434, 20.417], [4.614, 8.477, 15.472], [2.544, 2.998, 18.726], [6.776, 2.782, 19.264], [4.785, 10.421, 20.883], [6.573, 2.054, 12.262], [5.626, 2.859, 13.685], [3.931, 2.687, 13.534], [6.578, 5.404, 16.626], [2.844, 0.452, 16.438], [9.736, 5.434, 18.434], [10.381, 8.838, 13.764], [0.948, 2.418, 20.809], [3.387, 7.362, 14.755], [5.168, 4.113, 17.014], [6.525, 8.951, 11.997], [0.722, 4.848, 12.78], [7.791, 0.795, 17.014], [3.434, 10.069, 14.943], [9.747, 4.818, 14.455], [6.131, 1.887, 15.159], [10.008, 1.254, 20.39], [1.471, 7.7, 12.645], [2.385, 4.69, 15.444]]}, "run_times": ["melt and quench of 2 cells with the learned potential PET-MAD, 64 runs (170 atoms): 2,197 to 5,024 s each on 4 vCPUs (AMD EPYC, Intel Xeon).", "r²SCAN relaxation, 128 runs (170 atoms): 110 to 1,292 s each on 16 vCPUs (AMD EPYC, Intel Xeon).", "HSE06 single point, 4 runs (170 atoms): 473 to 808 s each on 16 vCPUs (AMD EPYC, Intel Xeon)."]}